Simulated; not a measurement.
{"formula": "YAgMgTe3", "space_group": "P2_1/m", "property": "effective masses", "method": {"name": "r²SCAN+rVV10 without spin–orbit coupling or phonons, as the bare bands' conductivity masses, averaged over each edge's carriers at 300 K", "program": "The DFT code and BoltzTraP2 26.3.1", "known_error": "In our tests against HSE06 with spin–orbit coupling, r²SCAN's mean masses were 8% off for the electrons of 12 semiconductors and 13% off for the holes of nine, which were mostly too light."}, "notes": ["A carrier's mass is the harmonic mean over directions.", "The distance to the next band is the least at one k-point, among the states within 0.1 eV of the edge.", "Spin–orbit coupling on its heavy atoms can change the masses markedly.", "Coordinates of k are in the reciprocal axes of the conventional cell.", "The remaining notes are on the crystal's structure and ground state.", "r²SCAN+rVV10 puts Cu's and Ag's filled d levels too high, so such a compound's gap is typically 0.6 to 1.1 eV too narrow, and can close.", "With spin–orbit coupling a gap in r²SCAN+rVV10 is usually too narrow, so it needn't be nearer the real one than the gap without."], "values": {"electron_mass_mₑ": 0.33, "electron_masses_by_direction_mₑ": {"along a": 0.17, "along b": 0.37, "normal to the ab plane": 2.5}, "electron_density_of_states_mass_mₑ": 0.62, "effective_density_of_conduction_states_at_300_K_per_cm3": 1.2e+19, "conduction_bottom_at": "zone-boundary point k = (0, 0, 0.5)", "distance_to_the_next_conduction_band_eV": 0.46, "hole_mass_mₑ": 0.47, "hole_masses_by_direction_mₑ": {"along b": 0.2, "at 2° from a": 1.1, "at 2° from the normal to the ab plane": 2.0}, "hole_density_of_states_mass_mₑ": 0.75, "effective_density_of_valence_states_at_300_K_per_cm3": 1.6e+19, "valence_top_at": "Γ", "distance_to_the_next_valence_band_eV": 0.05}, "structure": {"cell": {"a": 8.394, "b": 4.189, "c": 9.517, "beta": 103.34}, "sites": [["Ag", "2e", 0.0858, 0.25, 0.0785], ["Y", "2e", 0.1922, 0.25, 0.7458], ["Mg", "2e", 0.667, 0.25, 0.6679], ["Te", "2e", 0.0859, 0.25, 0.3707], ["Te", "2e", 0.5834, 0.25, 0.3547], ["Te", "2e", 0.7197, 0.25, 0.9936]], "relaxed_in": "r²SCAN+rVV10", "starting_structure": "a calculated one from the Alexandria database"}, "ground_state": {"method": "r²SCAN+rVV10", "program": "dft", "energy_above_hull_meV_per_atom": 47, "magnetic_order": "none"}, "run_times": {"this_property": ["r²SCAN+rVV10 single point with band energies, 6 runs (12 atoms, 72 k-points): from 14 s (bands at 50 k-points) to 21 s (bands at 320 k-points) on 16 vCPUs (AMD EPYC), summing to 1.9 min.", "r²SCAN+rVV10 single point with band energies (12 atoms, 72 k-points, bands at 1 k-point): 13 s on 4 vCPUs (AMD EPYC).", "BoltzTraP2, band interpolation and Boltzmann transport (12 atoms, 6 bands, 771 irreducible k-points): 29 s on 4 vCPUs (AMD EPYC).", "Together these used 33 vCPU-minutes."]}}